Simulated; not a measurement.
{"fragment": "HCO", "formula": "CHO", "covered_by": "Cl*, 6 in the cell, or 5.3 a nm²", "face": "Mo(110)", "about": "Part of a network of reactions for the thermal atomic layer deposition of Mo on itself. The slab was cut from the crystal at rev-vdW-DF2's lattice (a = 3.149 Å), and is 6.7 Å thick, with its lowest 50% of atoms held. In rev-vdW-DF2's tests of this slab with Cl, CO and an adatom, a finer k-mesh than the energies' moved an energy of adsorption by up to 0.03 eV (1.5%), a wider cell (where the site was the same) by 0.02 eV (0.8%), and more held layers by 0.02 eV (0.9%), where the percentages are of those energies' mean size. ", "method": "Plane-wave PAW DFT in our DFT code. rev-vdW-DF2 made the structures and vibrations, from starts that learned potentials proposed, and r²SCAN+rVV10, optB88-vdW and RPBE are single points on those structures. optB88-vdW is close kin to rev-vdW-DF2, so their agreement shows little. RPBE has no dispersion, so it binds large fragments too weakly, to the slab and to each other. A star marks what is adsorbed. Energies are electronic, with no zero-point energy unless they say so. PET-MAD ran with D3 dispersion. The slab is Mo64, with its lowest 32 atoms held, in a cell of 1.12 nm² by 22.5 Å, with a dipole correction. Its k-mesh is 2×2 shifted for structures and 3×3 for energies, which are extrapolated from a Gaussian smearing of 0.2 eV. Each energy had a search for lower electronic states. rev-vdW-DF2's also tested for a magnet, and the other methods have spin only where it found one. In a bond or a structure the slab's atoms are marked (s) and the layer's (l), and z is from the slab's highest atom under the layer alone. Atoms count as bonded within 1.22 times the sum of their covalent radii plus 0.1 Å, and hollows of different stacking aren't told apart. Wavenumbers are with the slab held still, so by the reduced mass the stretch of a bond to one of its atoms is too low, by up to about half where that atom is much the lighter. The layer is held still too, so the stretch of a heavy atom's bond to one of its light atoms can be several times too low. The layer's copies are spectators, and whatever the equation names is added to them. Every structure has that same count, which stay whole on the slab but are arranged anew, and its energy is taken against the layer alone, as its own search arranged it, which needn't be the lowest way. What is added can squeeze the spectators into the rest of a small cell, which can cost more than on a wide face at this coverage. Only a metal atom that is added, bare or in a complex, may bond to spectators, and not if one of its ligands is their like. Any other bond to one counts as another species, and so as another step. Whether such a layer would form, or last at a process's temperature, isn't tested here.", "the_layer_alone_in_rev-vdW-DF2": {"copies_by_their_bonds": {"Cl to 3 Mo": 6}}, "known_errors": ["Against 9 binding energies of H, O and small molecules on Ru, Rh and Ir, derived from measurements, the mean absolute error was 0.33 eV (29% of the mean size) in rev-vdW-DF2, 0.49 (43%) in r²SCAN+rVV10, 0.33 (29%) in optB88-vdW and 0.29 (25%) in RPBE. In rev-vdW-DF2, all of them were too strong. RPBE's error is mostly that of NH₃ and two alkanes, which it binds too weakly or not at all. In rev-vdW-DF2, 7 differences between them of over 0.2 eV (0.61 on average) were 25% off, and 100% had the right sign. So rev-vdW-DF2 missed our pass mark (0.2 eV and 25%, with differences under 50% off and 85% right in sign). Trends between faces are barely tested. No measured case had a halogen, a precursor or a large ligand, or was on Mo or a compound.", "That check is of clean faces. Among spectators only two values were checked, water's binding among O on Ru and CO's barrier to burning among O on Rh (with 0.44 of a layer, against the measured 0.5), and the mean absolute error was 0.18 eV (20% of the mean size) in rev-vdW-DF2, 0.33 (37%) in r²SCAN+rVV10, 0.18 (21%) in optB88-vdW and 0.27 (30%) in RPBE. These are too few for a pass.", "A lower arrangement may exist. A fragment that is no step's reactant has seldom had such a start.", "Of 161 random states and tops on covered faces, a search twice as long from another seed found one lower by over 0.1 eV for 29 (18%), by 1.12 eV at most, and only a higher one for 25. It found one for 1 of the 2 that had none.", "In 14 random cases with no spin in the narrower cells, VASP's r²SCAN+rVV10 gave the saddles' heights over their two ends within 0.008 eV of this program's on average (1.0% of their mean size), and 0.04 eV at worst."], "search": "The learned potential PET-MAD relaxed 72 starts, and then 32 changes to the lowest. Some were set aside, as it broke up (4 starts). Another learned potential relaxed the lowest again. DFT relaxed 5 of the proposed structures.", "reaction": "CH4(g) + H2O(g) → HCO* + 2.5 H2(g)", "its_energy_eV": {"covered": {"rev-vdW-DF2": 0.63, "r²SCAN+rVV10": 0.64, "optB88-vdW": 0.62, "RPBE": 1.58, "range": "0.96 eV, 111% of their mean size (0.02 eV without RPBE)", "signs": "agree"}, "clean": {"rev-vdW-DF2": 0.19, "r²SCAN+rVV10": 0.25, "optB88-vdW": 0.16, "RPBE": 0.96}}, "rise_from_the_clean_face_eV": {"rev-vdW-DF2": 0.44, "r²SCAN+rVV10": 0.39, "optB88-vdW": 0.47, "RPBE": 0.62, "range": "0.23 eV, 48% of their mean size (0.08 eV without RPBE)", "signs": "agree"}, "in_rev-vdW-DF2": {"bonded": "C to 3 Mo; O to 3 Mo", "bonded_on_the_clean_face": "C to 3 Mo; O to 2 Mo", "bonds_to_the_slab_Å": {"C1–Mo(s)": [2.14, 2.31, 2.31], "O3–Mo(s)": [2.08, 2.29, 2.33]}, "own_bonds_Å": {"C1–H2": 1.1, "C1–O3": 1.4}, "bader_charge_e": -1.13, "bader_charges_e": {"C1": -0.1, "H2": 0.07, "O3": -1.1}, "work_function_eV": {"the_layer_alone": 4.61, "with_it": 4.58}, "wavenumbers_cm-1": "207 251 266 363 534 765 915 1218 2955", "to_the_nearest_spectators_Å": ["O3–Cl(l) 3.13", "O3–Cl(l) 3.14", "C1–Cl(l) 3.21"], "structure_Å": "C1 0.00 0.00 1.43; H2 0.20 -0.15 2.50; O3 -1.13 0.82 1.28; Mo(s) -1.42 -1.08 -0.04; Mo(s) 1.25 -0.89 -0.06; Mo(s) 0.54 1.71 -0.03; Mo(s) -2.39 1.68 -0.13; Cl(l) -2.96 -1.63 1.93; Cl(l) 0.54 3.40 1.90; Cl(l) 2.54 -1.92 1.86"}, "run_times": ["a search for a fragment's layers with the learned potential PET-MAD (80 atoms): 1,005 s on 16 vCPUs (AMD EPYC).", "anneals by molecular dynamics, and relaxations with a learned potential, and not DFT (70 atoms): 75 s on one shared H100.", "relaxations with a learned potential, and not DFT, 2 runs (70 to 73 atoms): 1 to 3 s each on one shared H100.", "rev-vdW-DF2 relaxation of a slab in our DFT code, 10 runs (70 to 73 atoms): 36 to 190 s each on 16 vCPUs (AMD EPYC, Intel Xeon).", "rev-vdW-DF2 single point on a slab in our DFT code, with a search for lower electronic states, 3 runs (70 to 73 atoms): 20 to 308 s each on 16 vCPUs (AMD EPYC).", "a search for a fragment's poses with the learned potential PET-MAD (67 atoms): 72 s on 16 vCPUs (AMD EPYC).", "a search for a fragment's poses among spectators with the learned potential PET-MAD (73 atoms): 325 s on 16 vCPUs (Intel Xeon).", "r²SCAN+rVV10 single point on a slab in our DFT code, with a search for lower electronic states, 2 runs (70 to 73 atoms): 107 to 219 s each on 16 vCPUs (AMD EPYC).", "optB88-vdW single point on a slab in our DFT code, with a search for lower electronic states, 2 runs (70 to 73 atoms): 40 to 201 s each on 16 vCPUs (AMD EPYC, Intel Xeon).", "RPBE single point on a slab in our DFT code, with a search for lower electronic states, 2 runs (70 to 73 atoms): 29 to 56 s each on 16 vCPUs (AMD EPYC).", "rev-vdW-DF2 force constants of an adsorbate by finite differences in our DFT code (73 atoms): 400 s on 16 vCPUs (AMD EPYC)."]}